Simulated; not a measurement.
{"reaction": "Ti(NMe2)4(py) → Ti(NMe2)4 + pyridine", "what": "Loss of py from tetrakis(dimethylamido)(pyridine)titanium as a neutral molecule, in the gas", "ligands": {"NMe2": "dimethylamido", "py": "pyridine"}, "about": "Each species is calculated as one uncharged molecule in vacuum, in its lowest form found, whatever its form in a real solid, liquid or vapour. Molecules are chosen to fill series, and some have never been made.", "series": ["Loss of py from M(NMe2)4(py) as a neutral molecule, in the gas", "Loss of L from Ti(NMe2)4L as a neutral molecule, in the gas", "Loss of py from Ti(py)Z4 as a neutral molecule, in the gas"], "method": {"program": "The DFT code, in Gaussian basis sets, with all electrons and scalar relativity (X2C).", "structures": "Shapes, conformers and spins were searched with the learned potential OrbMol-v2. The lowest few of each spin were then relaxed in PBE0-D3(BJ), which also gave the harmonic vibrations. That used x2c-TZVPPall on C and H, and the energies' basis on other atoms.", "energies": "Single points on those structures, each with a search for lower electronic states, in x2c-TZVPPall (quadruple zeta from K on) with added diffuse functions, and with no counterpoise correction. Open shells are unrestricted, and so is a singlet where that lowers it. Each species has the spin that is lowest in ωB97M-V, which is the main method. ωB97M(2) is a double hybrid.", "thermal_terms": "An ideal gas at 1 bar, of rigid rotors with PBE0-D3(BJ)'s unscaled harmonic vibrations. The entropy of modes under about 100 cm⁻¹ is damped by Grimme's formula. Only one conformer counts, so entropies and free energies of floppy molecules are rough. All the methods share these terms, and the spin–orbit shift.", "charges_and_bond_orders": "Intrinsic charges and spin populations come from the DFT code's own form of intrinsic atomic orbitals, and bond orders are Wiberg–Mayer indices in similar orbitals.", "spin_orbit_coupling": "Only degenerate radicals' first-order lowering is counted, from their PBE0 orbitals, or for a free atom from the DFT code's built-in PBE atom."}, "check_against_measurements": "This reaction counts as unchecked, as the check had too few cases like it. On 25 measured binding enthalpies of neutral ligands (mostly CO on transition metals, and amines and ethers on group 13), ωB97M-V is off by a mean of 13 kJ/mol (12%), and misses the marks that were set beforehand.", "check_of_the_search": "Of 139 random reactions that were searched again, with 2.5 times the effort and other random starts, 0 of 263 species and 2 of 32 saddles came out over 4 kJ/mol lower. The largest fall in a barrier was 41 kJ/mol (13%). The reaction enthalpies moved by a mean of 0.1 kJ/mol (0.04%). That leaves out 1 whose repeat hadn't ended.", "products_less_reactants": {"enthalpy_at_298_K_kJ_per_mol": {"ωB97M-V": 28.7, "PBE0-D3(BJ)": 26.4, "r²SCAN-D4": 28.8, "ωB97M(2)": 32.8}, "agreement": "The 4 values agree on its sign. They span 6 kJ/mol, or 22% of ωB97M-V's.", "its_parts_kJ_per_mol": {"ωB97M-V electronic energy": 33.6, "spin–orbit shift": 0.0, "PBE0-D3(BJ) zero-point energy": -5.1, "heating to 298 K": 0.2}, "PBE0-D3(BJ)_entropy_at_298_K_J_per_mol_K": 186, "ωB97M-V_Gibbs_energy_at_1_bar_kJ_per_mol": {"298 K": -27, "500 K": -65, "700 K": -103}, "D3(BJ)_dispersion's_part_of_PBE0's_value_kJ_per_mol": 35.1}, "the_broken_bond_in_PBE0-D3(BJ)": {"ligand": "py", "distances_Å": {"Ti–N": 2.449}, "bond_order": 0.19, "relaxed_force_constant_N_per_m": 33, "ligand's_intrinsic_charge_e": 0.09, "ligand's_Bader_charge_e": 0.02, "electronic_energy_to_part_the_unrelaxed_fragments_kJ_per_mol": 75, "their_relaxation_afterwards_kJ_per_mol": {"the rest": -42, "the ligand": -1}}, "ceilings_on_the_rate": {"method": "A rough ceiling, as no path was searched: the equilibrium constant, times the rate at which the two products would rejoin if every collision of hard spheres 5 Å across did so, and at most kT/h. A barrier to rejoining, a change of spin or the need to line up makes the real rate lower, perhaps by powers of ten. It's the forward rate alone, in the high-pressure limit, so a small molecule at a reactor's pressure can be far slower, and a surface far faster. The rates aren't checked against measurements, and an error of 10 kJ/mol changes one 8-fold at 300 °C. The methods share their entropies, whose error can be tenfold too, and isn't in the spread.", "200 °C": "In every method it's at the cap that kT/h sets, 10^13.0 per s, so the energies don't limit it.", "300 °C": "In every method it's at the cap that kT/h sets, 10^13.1 per s, so the energies don't limit it.", "400 °C": "In every method it's at the cap that kT/h sets, 10^13.1 per s, so the energies don't limit it."}, "species": [{"species": "Ti(NMe2)4(py)", "name": "tetrakis(dimethylamido)(pyridine)titanium", "formula": "C13H29N5Ti", "spin": "singlet", "starts_relaxed": {"by the learned potential": 56, "by DFT, until clearly higher": 3}, "in_PBE0-D3(BJ)": {"bonds_to_the_centre": [{"ligand": "NMe2", "count": 2, "distances_Å": {"Ti–N": 1.94}, "bond_order": 0.88, "relaxed_force_constant_N_per_m": 252, "ligand's_intrinsic_charge_e": -0.38}, {"ligand": "NMe2", "count": 1, "distances_Å": {"Ti–N": 1.912}, "bond_order": 0.96, "relaxed_force_constant_N_per_m": 269, "ligand's_intrinsic_charge_e": -0.3}, {"ligand": "NMe2", "count": 1, "distances_Å": {"Ti–N": 1.923}, "bond_order": 0.92, "relaxed_force_constant_N_per_m": 270, "ligand's_intrinsic_charge_e": -0.35}, {"ligand": "py", "count": 1, "distances_Å": {"Ti–N": 2.449}, "bond_order": 0.19, "relaxed_force_constant_N_per_m": 33, "ligand's_intrinsic_charge_e": 0.09}], "angles_degrees": {"N–Ti–N": [79, 84, 96, 98, 117, 118, 121, 175]}, "centre's_charge_e": {"intrinsic": 1.33, "Bader": 2.15}, "dipole_moment_D": 4.19, "highest_filled_level_eV": -5.12, "orbital_gap_eV": 3.81, "zero_point_energy_kJ_per_mol": 1094.7, "entropy_at_298_K_J_per_mol_K": 702, "strongest_harmonic_infrared_bands_[cm⁻¹,km/mol]": [[992, 576], [1280, 195], [2944, 594], [2953, 504], [2978, 405]], "atoms_Å": "Ti 0.000 0.000 0.000; C -2.053 -1.422 1.597; N -1.291 -1.398 0.375; C -1.408 -2.648 -0.324; H -1.745 -2.247 2.259; H -3.128 -1.560 1.398; H -1.931 -0.491 2.151; H -0.847 -2.635 -1.260; H -2.455 -2.886 -0.573; H -1.032 -3.490 0.277; C -2.058 2.116 -0.089; N -0.681 1.766 -0.275; C 0.083 2.809 -0.893; H -2.598 1.313 0.418; H -2.568 2.304 -1.049; H -2.170 3.028 0.517; H 0.043 3.744 -0.313; H 1.133 2.520 -0.983; H -0.284 3.043 -1.906; C 2.942 0.186 -0.349; N 1.718 -0.432 -0.790; C 1.991 -1.562 -1.634; H 3.523 0.580 -1.198; H 2.737 1.013 0.331; H 3.596 -0.526 0.180; H 2.576 -1.281 -2.526; H 1.070 -2.030 -1.985; H 2.576 -2.333 -1.109; C 1.238 -0.791 2.490; N 0.604 0.303 1.800; C 0.516 1.466 2.634; H 1.303 -1.671 1.847; H 0.682 -1.080 3.396; H 2.259 -0.534 2.810; H 0.040 2.284 2.095; H 1.511 1.806 2.967; H -0.067 1.271 3.549; C -0.087 0.287 -3.298; C -0.612 0.596 -4.541; C -1.966 0.403 -4.759; C -2.740 -0.087 -3.721; C -2.129 -0.367 -2.511; N -0.826 -0.191 -2.298; H 0.963 0.430 -3.072; H 0.035 0.981 -5.319; H -2.410 0.634 -5.720; H -3.803 -0.250 -3.839; H -2.691 -0.741 -1.663"}}, {"species": "Ti(NMe2)4", "name": "tetrakis(dimethylamido)titanium (TDMAT)", "formula": "C8H24N4Ti", "spin": "singlet", "starts_relaxed": {"by the learned potential": 32, "by DFT, until clearly higher": 1}, "in_PBE0-D3(BJ)": {"bonds_to_the_centre": [{"ligand": "NMe2", "count": 4, "distances_Å": {"Ti–N": 1.903}, "bond_order": 0.95, "relaxed_force_constant_N_per_m": 297, "ligand's_intrinsic_charge_e": -0.33}], "angles_degrees": {"N–Ti–N": [109, 110]}, "centre's_charge_e": {"intrinsic": 1.33, "Bader": 2.12}, "dipole_moment_D": 0.01, "highest_filled_level_eV": -5.78, "orbital_gap_eV": 5.34, "zero_point_energy_kJ_per_mol": 855.4, "entropy_at_298_K_J_per_mol_K": 607, "strongest_harmonic_infrared_bands_[cm⁻¹,km/mol]": [[601, 274], [993, 619], [1292, 217], [2964, 1028], [2997, 401]], "atoms_Å": "Ti 0.000 0.000 0.000; C -1.361 -0.550 -2.479; N -1.520 -0.034 -1.143; C -2.874 0.354 -0.856; H -2.006 -1.423 -2.659; H -1.615 0.203 -3.240; H -0.328 -0.861 -2.655; H -3.223 1.143 -1.538; H -2.958 0.728 0.165; H -3.569 -0.493 -0.962; C 0.162 -2.879 -0.083; N 0.926 -1.658 -0.118; C 2.335 -1.890 -0.283; H 0.453 -3.517 0.764; H -0.906 -2.666 0.014; H 0.300 -3.472 -0.999; H 2.879 -0.946 -0.318; H 2.549 -2.435 -1.215; H 2.746 -2.490 0.542; C 1.137 2.187 -1.745; N 1.159 1.412 -0.535; C 2.191 1.835 0.377; H 0.338 1.847 -2.404; H 2.087 2.108 -2.294; H 0.972 3.255 -1.540; H 2.161 1.245 1.298; H 3.194 1.717 -0.060; H 2.080 2.893 0.657; C -0.596 -0.659 2.886; N -0.565 0.277 1.796; C -0.994 1.596 2.184; H -0.255 -1.642 2.559; H 0.053 -0.338 3.715; H -1.610 -0.770 3.296; H -0.932 2.290 1.341; H -2.036 1.597 2.539; H -0.374 2.004 2.996"}}, {"species": "pyridine", "name": "pyridine", "formula": "C5H5N", "smiles": "c1ccncc1", "spin": "singlet"}], "run_times": ["search over shapes, conformers and spins, with the learned potential OrbMol-v2, 3 runs (11 to 48 atoms): 12 to 1,165 s each on 4 vCPUs (AMD EPYC).", "PBE0-D3(BJ) relaxations and vibrations, in the DFT code (48 atoms): 626 s on 32 vCPUs (AMD EPYC).", "single points in four functionals, with PBE0's charges and bond orders, in the DFT code (48 atoms): 333 s on 32 vCPUs (AMD EPYC).", "PBE0-D3(BJ) relaxations and vibrations, in the DFT code (37 atoms): 271 s on 16 vCPUs (AMD EPYC).", "single points in four functionals, with PBE0's charges and bond orders, in the DFT code (37 atoms): 185 s on 16 vCPUs (AMD EPYC).", "PBE0-D3(BJ) relaxations and vibrations, in the DFT code (11 atoms): 23 s on 4 vCPUs (AMD EPYC).", "single points in four functionals, with PBE0's charges and bond orders, in the DFT code (11 atoms): 44 s on 4 vCPUs (AMD EPYC).", "PBE0-D3(BJ) single points of the two unrelaxed fragments, in the DFT code (37 atoms): 31 s on 16 vCPUs (AMD EPYC)."]}